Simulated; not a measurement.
{"formula": "CsRb2MoCl8", "space_group": "P2/m", "property": "band gap", "method": {"name": "HSE06, without phonons or spin–orbit coupling", "program": "dft", "known_error": "In our tests HSE06 left no gap in two magnets that are measured to have one of about 1 eV or more."}, "notes": ["The calculation keeps the crystal's symmetry, so it could miss a gap that needs orbitals or charges to order, or atoms to pair.", "Spin–orbit coupling, which is left out, can open a gap in a partly filled 4d or 5d shell.", "An atomic sphere holds only a third to three quarters of a 4d or 5d ion's spin.", "The remaining notes are on the crystal's structure and ground state.", "r²SCAN+U+rVV10 can choose the wrong magnetic order, or give one to a crystal that really has none.", "With a U, an order of the d orbitals can distort a crystal far more than it really does."], "caution": "The crystal's structure or ground state is in some doubt; see the notes after the results.", "values": {"band_gap_eV": 0.0, "sizes_of_the_largest_moments_within_atomic_spheres_μB": {"Mo": 1.39, "Cl": 0.12}}, "structure": {"cell": {"a": 5.641, "b": 6.838, "c": 9.372, "beta": 106.2}, "sites": [["Cs", "1a", 0, 0, 0], ["Rb", "2n", 0.3562, 0.5, 0.6889], ["Mo", "1c", 0, 0, 0.5], ["Cl", "2m", 0.3516, 0, 0.7231], ["Cl", "2n", 0.2417, 0.5, 0.0005], ["Cl", "4o", -0.1755, 0.245, 0.6195]], "relaxed_in": "r²SCAN+U+rVV10 (U = 2.7 eV on Mo)", "starting_structure": "a calculated one from the Alexandria database"}, "ground_state": {"method": "r²SCAN+U+rVV10", "program": "dft", "energy_above_hull_meV_per_atom": 56, "band_gap_eV": 0.0, "magnetic_order": "ferromagnetic", "kind_of_order_is_decided_in_this_method": false}, "notes_on_the_results": {"notes": ["Neither spin has a gap at the Fermi level in HSE06.", "The remaining notes are on the crystal's structure and ground state.", "The magnetic order is undecided, since the lowest states are too close to rank with confidence.", "The crystal comes out as a metal with its U, which suits insulators: a U favours moments, and an order of charges or orbitals that would open a gap can be missed."]}, "run_times": {"this_property": ["HSE06 single point with band energies, 2 runs (12 atoms, 48 k-points, bands at 9 k-points, spin-polarised): 21 to 53 s each on 32 vCPUs.", "PBEsol+U single point, 5 runs (12 atoms, 12 k-points, spin-polarised): 6 to 12 s each on 4 vCPUs, summing to 47 s.", "PBEsol+U search for the lowest filling of the orbitals (12 atoms, 12 k-points, spin-polarised, light settings): 70 s on 4 vCPUs (Intel Xeon).", "Together these used 47 vCPU-minutes."]}}